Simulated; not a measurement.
{"series": "MoO(OH)I2* → MoOI2* + OH*, on the clean faces of conductors", "what_changes": "the face", "about": "These values are gathered from the members' own records, and the series may have further members that aren't given here. A pair of members is compared in the methods that have both. The methods disagree on it if two put it in opposite orders, each by more than any stated margin, and it's otherwise too close to tell if one is within that margin. Signs are counted likewise. A percentage is null where the mean size is within the margin. Agreement between methods doesn't show that they're right.", "quantities": [{"quantity": "the reaction's energy, in eV", "methods_and_checks": ["Plane-wave PAW DFT. rev-vdW-DF2 made the structures and vibrations, from starts that learned potentials proposed, and r²SCAN+rVV10, optB88-vdW and RPBE are single points on those structures. optB88-vdW is close kin to rev-vdW-DF2, so their agreement shows little, and RPBE has no dispersion, so it binds large fragments too weakly. A star marks what is adsorbed. Each fragment is alone in its cell on a clean face, where a film that grows is crowded and rough. Energies are electronic, with no zero-point energy unless they say so. Against 9 binding energies of H, O and small molecules on Ru, Rh and Ir, derived from measurements, the mean absolute error was 0.33 eV (29% of the mean size) in rev-vdW-DF2, 0.49 (43%) in r²SCAN+rVV10, 0.33 (29%) in optB88-vdW and 0.29 (25%) in RPBE. In rev-vdW-DF2, all of them were too strong. RPBE's error is mostly that of NH₃ and two alkanes, which it binds too weakly or not at all. In rev-vdW-DF2, 7 differences between them of over 0.2 eV (0.61 on average) were 25% off, and 100% had the right sign. So rev-vdW-DF2 missed our pass mark (0.2 eV and 25%, with differences under 50% off and 85% right in sign). Trends between faces are barely tested. No measured case had a halogen, a precursor or a large ligand, or was on Mo or a compound. In all 26 whole reactions that were checked against tabulated enthalpies (of metal halides, carbonyls and RuO₄), all four methods put the way from the gaseous precursor to the film too far uphill, by a mean 1.6 to 1.9 eV a molecule (47% to 57% of the mean size). Their spread doesn't show this error, and how it's shared among the steps is unknown."], "members": [{"member": "Mo(110)", "rev-vdW-DF2": -0.22, "r²SCAN+rVV10": -0.26, "optB88-vdW": -0.23, "RPBE": -0.28}, {"member": "Mo(111)", "note": "MoOI2* is 0.10 eV higher in rev-vdW-DF2 in the lowest pose found with no bond past the usual limit.", "rev-vdW-DF2": 0.11, "r²SCAN+rVV10": 0.11, "optB88-vdW": 0.09, "RPBE": 0.06}, {"member": "Mo(321)", "note": "MoO(OH)I2* is 0.19 eV higher in rev-vdW-DF2 in the lowest pose found with no bond past the usual limit. MoOI2* is 0.18 eV higher in rev-vdW-DF2 in the lowest pose found with no bond past the usual limit.", "rev-vdW-DF2": -0.64, "r²SCAN+rVV10": -0.72, "optB88-vdW": -0.61, "RPBE": -0.74}], "agreement": {"margin": 0.05, "all methods but RPBE": {"on_each_member's_sign": {"agree": 3, "disagree": 0}, "on_each_pair's_order": {"agree": 3, "disagree": 0}}, "all methods": {"on_each_member's_sign": {"agree": 3, "disagree": 0}, "on_each_pair's_order": {"agree": 3, "disagree": 0}}, "r²SCAN+rVV10 against rev-vdW-DF2": {"on_each_member's_sign": {"agree": 3, "disagree": 0}, "on_each_pair's_order": {"agree": 3, "disagree": 0}, "mean_difference": -0.04, "mean_absolute_difference_as_percent_of_the_mean_size": 12.4, "mean_absolute_difference_in_changes_between_members_as_percent_of_their_mean_size": 10.7}, "optB88-vdW against rev-vdW-DF2": {"on_each_member's_sign": {"agree": 3, "disagree": 0}, "on_each_pair's_order": {"agree": 3, "disagree": 0}, "mean_difference": 0.0, "mean_absolute_difference_as_percent_of_the_mean_size": 6.2, "mean_absolute_difference_in_changes_between_members_as_percent_of_their_mean_size": 6.7}, "RPBE against rev-vdW-DF2": {"on_each_member's_sign": {"agree": 3, "disagree": 0}, "on_each_pair's_order": {"agree": 3, "disagree": 0}, "mean_difference": -0.07, "mean_absolute_difference_as_percent_of_the_mean_size": 21.6, "mean_absolute_difference_in_changes_between_members_as_percent_of_their_mean_size": 6.7}}}, {"quantity": "the barrier, as the rise from the reactants to the highest of them, the top and the products, in eV", "methods_and_checks": ["Plane-wave PAW DFT. rev-vdW-DF2 made the structures and vibrations, from starts that learned potentials proposed, and r²SCAN+rVV10, optB88-vdW and RPBE are single points on those structures. optB88-vdW is close kin to rev-vdW-DF2, so their agreement shows little, and RPBE has no dispersion, so it binds large fragments too weakly. A star marks what is adsorbed. Each fragment is alone in its cell on a clean face, where a film that grows is crowded and rough. Energies are electronic, with no zero-point energy unless they say so. Against 15 barriers of small molecules on Ru, Rh, Ir and NiAl, derived from measurements (three are those of functionals that match molecular beams, one of them RPBE), the mean absolute error was 0.41 eV (46% of the mean size) in rev-vdW-DF2, 0.50 (55%) in r²SCAN+rVV10, 0.35 (39%) in optB88-vdW and 0.16 (18%) in RPBE. On average rev-vdW-DF2 put the 7 from the gas 0.56 eV (77%) too low, the 5 splittings on the surface 0.29 eV (31%) too low and the 3 recombinations 0.28 eV (22%) too high. In rev-vdW-DF2, 29 differences between them of over 0.2 eV (0.87 on average) were 58% off, and 86% had the right sign. So rev-vdW-DF2 missed our pass mark (0.2 eV and 25%, with differences under 50% off and 85% right in sign). RPBE met it. Trends between faces are barely tested. No measured case had a halogen, a precursor or a large ligand, or was on Mo or a silicide. In all 26 whole reactions that were checked against tabulated enthalpies (of metal halides, carbonyls and RuO₄), all four methods put the way from the gaseous precursor to the film too far uphill, by a mean 1.6 to 1.9 eV a molecule (47% to 57% of the mean size). Their spread doesn't show this error, and how it's shared among the steps is unknown."], "members": [{"member": "Mo(110)", "note": "Further bonds part past its top.", "rev-vdW-DF2": 0.44, "r²SCAN+rVV10": 0.47, "optB88-vdW": 0.47, "RPBE": 0.37}, {"member": "Mo(111)", "note": "MoOI2* is 0.10 eV higher in rev-vdW-DF2 in the lowest pose found with no bond past the usual limit.", "rev-vdW-DF2": 0.34, "r²SCAN+rVV10": 0.4, "optB88-vdW": 0.32, "RPBE": 0.23}, {"member": "Mo(321)", "note": "MoO(OH)I2* is 0.19 eV higher in rev-vdW-DF2 in the lowest pose found with no bond past the usual limit. MoOI2* is 0.18 eV higher in rev-vdW-DF2 in the lowest pose found with no bond past the usual limit. ", "rev-vdW-DF2": 0.42, "r²SCAN+rVV10": 0.47, "optB88-vdW": 0.38, "RPBE": 0.28}], "agreement": {"margin": 0.05, "all methods but RPBE": {"on_each_member's_sign": {"agree": 3, "disagree": 0}, "on_each_pair's_order": {"agree": 2, "disagree": 0, "too_close_to_tell": 1}}, "all methods": {"on_each_member's_sign": {"agree": 3, "disagree": 0}, "on_each_pair's_order": {"agree": 1, "disagree": 0, "too_close_to_tell": 2}}, "r²SCAN+rVV10 against rev-vdW-DF2": {"on_each_member's_sign": {"agree": 3, "disagree": 0}, "on_each_pair's_order": {"agree": 2, "disagree": 0, "too_close_to_tell": 1}, "mean_difference": 0.0467, "mean_absolute_difference_as_percent_of_the_mean_size": 11.7, "mean_absolute_difference_in_changes_between_members_as_percent_of_their_mean_size": 30.0}, "optB88-vdW against rev-vdW-DF2": {"on_each_member's_sign": {"agree": 3, "disagree": 0}, "on_each_pair's_order": {"agree": 2, "disagree": 0, "too_close_to_tell": 1}, "mean_difference": -0.01, "mean_absolute_difference_as_percent_of_the_mean_size": 7.5, "mean_absolute_difference_in_changes_between_members_as_percent_of_their_mean_size": 70.0}, "RPBE against rev-vdW-DF2": {"on_each_member's_sign": {"agree": 3, "disagree": 0}, "on_each_pair's_order": {"agree": 1, "disagree": 0, "too_close_to_tell": 2}, "mean_difference": -0.107, "mean_absolute_difference_as_percent_of_the_mean_size": 26.7, "mean_absolute_difference_in_changes_between_members_as_percent_of_their_mean_size": 70.0}}}]}